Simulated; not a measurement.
{"property": "core-level binding energies and their shifts (XPS)", "surface": "bare Ta(110)", "species": "What this step leaves on the surface.", "step": "Further dissociation, on bare Ta(110): first SiH₄ dissociates at its bond to H; and in this step the fragment gives H to the face", "equation": "SiH₃* → SiH₂* + H*", "notation": "A star marks what is bound to the surface.", "molecules": ["SiH₄, silane"], "structure_from": "r²SCAN+rVV10 in our DFT code relaxed it, after a search with a learned potential. In that functional the step's energy is -1.08 eV, where a negative one is downhill. That doesn't show that the step occurs, and the product may have lower forms.", "series": ["Core levels after a step on several surfaces: first SiH₄ dissociates at its bond to H; and in this step the fragment gives H to the face, changing the surface", "Core levels after a step on bare Ta(110): SiH₄ loses one H after another, the first as it arrives from the gas, changing the number of ligands already lost"], "slab": "The slab was cut from the bulk crystal, with 4 atomic layers. The lowest 2 are held at the bulk's places. Here its cell has 64 Ta, Si and 4 H in all, on 1.23 nm², which makes 0.81 of the added species per nm².", "definition": "A binding energy is the energy that takes one electron out of that atom's core shell, with the other electrons relaxed and the nuclei held, as in the main line of an X-ray photoelectron spectrum (XPS). It counts from the Fermi level. For a shift from a gas, the clean face's work function is added. A shift is this line less the other, so that a positive one is a higher binding energy. Its initial-state part is the change in the depth of the shell's Kohn–Sham level without a hole, and its final-state part is the rest, which is negative where the hole is better screened. Satellites, multiplets and vibrations are left out.", "method": "Plane-wave PAW DFT in VASP 6.6.1, in r²SCAN, RPBE and PBEsol, all on that one structure, with a cutoff of 450 eV, real-space projectors, Gaussian smearing of 0.15 eV, a shifted 3×3 mesh, and the Coulomb kernel cut off across the vacuum. The PAW files are Ta_pv, Si_GW and H. Each energy is the difference of two self-consistent total energies, with and without the hole (ΔSCF). The hole is spherical and has no spin, and the rest of the core is frozen. The runs have no spin. The electron goes to the Fermi level. Our own classical correction, for a charge and its mirror image with the calculated dipole, takes out the repulsion of the hole's periodic images. Charges are Bader's, from critic2, and count the hole's own. They're only a rough guide to a shift, since a hole makes its atom's basin swell, and the border between two atoms of one element moves easily. So a species' gain of Bader electrons overstates what the hole draws from the slab, most of all where its atom is bonded to the surface. A bond here is a distance within about 0.4 Å of the sum of two covalent radii. For H that is 0.3 Å, but one of the species' that bridges to the surface stays bonded until it's about a fifth further off than in the free molecule.", "scale": "The calculation gives only differences, so each functional is made to match one measured line of each element, which no shift depends on: Si 2p3/2 at 107.1 eV in SiH4 gas (our estimate from the 107.3 eV that Ozaki et al., 2016 give for Si 2p, which we take for the doublet's centre); Ta 4f7/2 at 21.6 eV from the Fermi level in tantalum (as given by the X-Ray Data Booklet).", "known_errors": "Our lab check was on faces of metals, clean and with atoms or small molecules. r²SCAN missed 19 measured shifts of the substrate's own top atoms by 0.07 eV on average, or 20% of their mean size (RPBE by 0.06 eV and PBEsol by 0.06 eV), and by 0.1 at most, and had the right sign in 15 of the 15 of 0.2 eV or more. It missed 34 binding energies by 0.20 eV on average, or 0.05% (RPBE by 0.26 eV and PBEsol by 0.27 eV), and by 0.7 at most. In a change of those from one species or surface to another it missed by 0.29 eV, or 23% of the changes' mean size. That met our own marks. It had no case like this one, with such a species on this sort of substrate, so these values' errors may be larger. On the molecules by which we chose the PAW files, r²SCAN's shifts differed on average from those of all-electron PySCF, whose whole core relaxes, by 0.18 eV for Si (7%; 6 molecules; 0.11 eV in the final-state part alone) and 0.19 eV for Ta (6%; 3 molecules; 0.07 eV in the final-state part alone). In tests on Al, Cu or Ru, a line moved by 0.02 eV on average and 0.07 at most with the holes twice as far apart, at the same coverage (6 holes, in PBEsol); by 0.01 eV on average and 0.02 at most with a finer k-mesh (6 holes, in PBEsol); by 0.04 eV on average and 0.14 at most with a cutoff of 600 eV and exact projectors (6 holes, in r²SCAN). At the top of a tall species the holes' distance moved one by 0.11 eV. No thicker slab of a metal was tested. No shift of a surface species from a free molecule was checked against measurements, and such a one also has the error of the face's vacuum level. The lines are for this coverage, and include the field of the species in the other cells. In three PBEsol tests outside metals, a quarter of the coverage moved a line by 0.14 to 0.37 eV, or 14 to 27% of the species' change to the vacuum level. A line also depends on its structure: bonds 0.02 Å shorter moved one molecule's Hf 4f by 0.22 eV.", "substrate": {"about": "Its own lines are of a hole in a supercell of 64 atoms of the bulk crystal, at the slab's calculated lattice. The scales' crystals have lattices of their own, so even a pure metal's line can differ a little from the one that sets its scale.", "binding_energy_eV": {"Ta 4f7/2": {"r²SCAN": 21.57, "RPBE": 21.57, "PBEsol": 21.57}}, "clean_face's_work_function_eV": {"r²SCAN": 4.89, "RPBE": 4.66, "PBEsol": 4.88}, "work_function_with_the_species_in_r²SCAN_eV": 4.81}, "lines": [{"line": "Si 2p3/2", "atom": "Si1", "which_is": "Si in SiH2, bonded to 2 H, and to 4 Ta of the surface", "atoms_like_it_with_itself": 1, "bond_lengths_ang": {"H": [1.49, 1.79], "surface Ta": [2.5, 2.59, 2.76, 3.0]}, "height_over_the_clean_face's_outermost_heavy_atom_ang": 1.8, "binding_energy_eV": {"r²SCAN": 98.74, "RPBE": 98.86, "PBEsol": 98.95}, "shifts": [{"from": "free SiH4's Si bonded to 4 H", "eV": {"r²SCAN": -3.47, "RPBE": -3.58, "PBEsol": -3.26}, "initial-state_part_in_r²SCAN_eV": 0.54, "final-state_part_in_r²SCAN_eV": -4.01}], "in_r²SCAN": {"bader_charge_without_and_with_the_hole_e": [0.34, -0.37], "species'_gain_of_bader_electrons_with_the_hole": 1.15, "correction_for_the_hole's_images_already_included_eV": 0.0}}, {"line": "Ta 4f7/2", "atom": "Ta2", "which_is": "surface Ta bonded to 2 H and 10 Ta, and to Si of the species", "atoms_like_it_with_itself": 1, "bond_lengths_ang": {"H": [2.04, 2.07], "Ta": "2.84 to 3.38", "species Si": [3.0]}, "height_over_the_clean_face's_outermost_heavy_atom_ang": 0.1, "binding_energy_eV": {"r²SCAN": 22.37, "RPBE": 22.31, "PBEsol": 22.3}, "shifts": [{"from": "the substrate's own line", "eV": {"r²SCAN": 0.8, "RPBE": 0.75, "PBEsol": 0.73}, "initial-state_part_in_r²SCAN_eV": 0.9, "final-state_part_in_r²SCAN_eV": -0.1}], "in_r²SCAN": {"bader_charge_without_and_with_the_hole_e": [0.4, -0.31], "correction_for_the_hole's_images_already_included_eV": 0.0}}, {"line": "Ta 4f7/2", "atom": "Ta3", "which_is": "surface Ta bonded to H and 10 Ta", "atoms_like_it_with_itself": 4, "bond_lengths_ang": {"H": [2.02], "Ta": "2.76 to 3.34"}, "height_over_the_clean_face's_outermost_heavy_atom_ang": 0.0, "binding_energy_eV": {"r²SCAN": 21.91, "RPBE": 21.89, "PBEsol": 21.9}, "shifts": [{"from": "the substrate's own line", "eV": {"r²SCAN": 0.34, "RPBE": 0.32, "PBEsol": 0.33}, "initial-state_part_in_r²SCAN_eV": 0.45, "final-state_part_in_r²SCAN_eV": -0.11}], "in_r²SCAN": {"bader_charge_without_and_with_the_hole_e": [0.06, -0.63], "range_of_the_like_atoms'_initial-state_shifts_from_this_one_eV": [-0.05, 0.17], "correction_for_the_hole's_images_already_included_eV": 0.0}}, {"line": "Ta 4f7/2", "atom": "Ta4", "which_is": "surface Ta bonded to H and 10 Ta, and to Si of the species", "atoms_like_it_with_itself": 2, "bond_lengths_ang": {"H": [1.95], "Ta": "2.75 to 3.59", "species Si": [2.59]}, "height_over_the_clean_face's_outermost_heavy_atom_ang": 0.0, "binding_energy_eV": {"r²SCAN": 21.81, "RPBE": 21.79, "PBEsol": 21.78}, "shifts": [{"from": "the substrate's own line", "eV": {"r²SCAN": 0.24, "RPBE": 0.22, "PBEsol": 0.22}, "initial-state_part_in_r²SCAN_eV": 0.26, "final-state_part_in_r²SCAN_eV": -0.02}], "in_r²SCAN": {"bader_charge_without_and_with_the_hole_e": [0.18, -0.57], "correction_for_the_hole's_images_already_included_eV": 0.0}}, {"line": "Ta 4f7/2", "atom": "Ta5", "which_is": "surface Ta bonded to 10 Ta, and to Si of the species", "atoms_like_it_with_itself": 1, "bond_lengths_ang": {"Ta": "2.81 to 3.33", "species Si": [2.76]}, "height_over_the_clean_face's_outermost_heavy_atom_ang": 0.1, "binding_energy_eV": {"r²SCAN": 22.04, "RPBE": 22.01, "PBEsol": 22.01}, "shifts": [{"from": "the substrate's own line", "eV": {"r²SCAN": 0.47, "RPBE": 0.44, "PBEsol": 0.44}, "initial-state_part_in_r²SCAN_eV": 0.58, "final-state_part_in_r²SCAN_eV": -0.11}], "in_r²SCAN": {"bader_charge_without_and_with_the_hole_e": [0.15, -0.59], "correction_for_the_hole's_images_already_included_eV": 0.0}}], "agreement_of_the_functionals": {"shifts_whose_sign_they_agree_on": 5, "shifts_whose_sign_they_disagree_on": 0, "their_mean_span": "0.09 eV, or 9% of the shifts' mean size"}, "clean_face's_top_atoms'_binding_energies_in_r²SCAN_eV": ["Ta bonded to 10 Ta, 0.0 Å deep: 21.91", "Ta bonded to 14 Ta, 2.2 Å deep: 21.58"], "structure": {"about": "In Å, with z along the outward normal. The atoms with lines are numbered, and the rest of the species and the slab's nearest atoms follow.", "cell_ang": [[11.41, 0.0, 0.0], [-3.803, 10.757, 0.0], [0.0, 0.0, 21.0]], "atoms": ["Si1 0.00 0.00 0.00", "Ta2 1.96 -1.53 -1.68", "Ta3 4.00 1.12 -1.82", "Ta4 -0.95 -1.58 -1.81", "Ta5 -1.77 1.19 -1.75", "H 0.02 -0.17 1.48", "H 0.36 -1.71 -0.37", "H 2.66 2.16 -0.71", "H 1.72 -3.31 -0.73", "Ta 1.18 1.31 -1.77", "Ta -1.79 -2.87 -4.09", "Ta 2.98 -0.19 -4.02", "Ta 4.90 2.51 -4.06", "Ta -3.73 -1.50 -1.82", "Ta 6.79 1.20 -1.80", "Ta -0.82 2.52 -4.04", "Ta 1.08 -2.86 -4.03", "Ta 0.12 -0.17 -4.03", "Ta -2.73 -0.17 -4.05", "Ta 4.90 -1.57 -1.81", "Ta 0.17 -4.21 -1.78", "Ta -2.77 3.87 -1.80", "Ta 3.05 -4.21 -1.83", "Ta 3.00 3.85 -1.78", "Ta 5.83 -0.18 -4.05", "Ta -2.72 -4.21 -1.82", "Ta -3.68 2.52 -4.05", "Ta 0.08 3.89 -1.81", "Ta 2.05 2.53 -4.08", "Ta 5.85 3.89 -1.83", "Ta 3.94 -2.87 -4.06"]}, "run_times": ["the ground state of a slab in VASP, in PBEsol and then RPBE and then r²SCAN (69 atoms): 1,480 s on 16 vCPUs (Intel Xeon).", "a core hole of a slab in VASP, in PBEsol and then RPBE and then r²SCAN, 5 runs (69 atoms): 2,194 to 3,383 s each on 16 vCPUs (AMD EPYC, Intel Xeon)."]}